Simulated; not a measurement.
{"formula": "Sr6ZnNb2O12", "space_group": "C2/m", "property": "refractive index and optical absorption", "method": {"name": "r²SCAN by independent particles, moved to HSE06's gap, without excitons, local fields, phonons or spin–orbit coupling", "program": "dft", "known_error": "In our tests on 54 crystals with direct gaps over 1.2 eV, it missed the refractive index measured below the gap by 3% on average, while Abbe numbers were about a quarter too high, and absorption near the edge was often only half the measured."}, "notes": ["The onsets share the error of HSE06's gap. In our tests on 25 oxides of early transition metals to which it gave 2 to 4 eV, HSE06 missed the measured gap, mostly an edge of absorption, by 0.4 eV on average, and was usually too wide.", "Coordinates of k are in the reciprocal axes of the conventional cell.", "The remaining notes are on the crystal's structure and ground state.", "The gap in r²SCAN is typically 20 to 30% too narrow, by our tests."], "structure": {"cell": {"a": 16.893, "b": 5.642, "c": 6.949, "beta": 113.91}, "sites": [["Sr", "4i", 0.1093, 0, 0.7089], ["Sr", "4i", 0.2039, 0, 0.2942], ["Sr", "4i", 0.4505, 0, 0.7092], ["Zn", "2a", 0, 0, 0], ["Nb", "4i", 0.3358, 0, 0.0017], ["O", "4e", 0.25, 0.25, 0], ["O", "4i", 0.0574, 0, 0.3376], ["O", "4i", 0.2807, 0, 0.6826], ["O", "4i", 0.3864, 0, 0.317], ["O", "8j", 0.086, 0.2566, 0.0009]], "relaxed_in": "r²SCAN", "starting_structure": "a guess, made by putting other elements into another crystal's structure, and relaxing or resizing it with learned potentials"}, "values": {"refractive_index_at_long_wavelengths": 1.98, "electronic_permittivity": 3.91, "refractive_index_at_589_nm": 2.02, "refractive_index_at_589_nm_by_polarisation": {"at 5° from a": 2.02, "along b": 2.02, "nearly perpendicular to the ab plane": 2.03}, "birefringence_at_long_wavelengths": 0.014, "birefringence_at_589_nm": 0.016, "abbe_number": 31, "onset_of_direct_absorption_at_1_per_μm_eV": 4.28, "onset_above_band_gap_eV": 0.62, "onset_of_direct_absorption_at_10_per_μm_eV": 4.98, "direct_absorption_at_589_nm_per_μm": 0, "efficiency_of_an_ideal_solar_cell_0.5_μm_thick_by_direct_absorption_percent": 0.0}, "ground_state": {"method": "r²SCAN", "program": "dft", "energy_above_hull_meV_per_atom": 0, "magnetic_order": "none"}, "notes_on_the_results": {"notes": ["Every transition is moved up by 1.14 eV, which makes the least direct gap 3.82 eV, as in HSE06. The band gap in HSE06 is 3.67 eV, and without phonons nothing is absorbed between the two.", "The transition across r²SCAN's least direct gap, at a point near k = (0.07, 0, −0.4), is forbidden or nearly so: its Kane energy 2|p|²/m is under 0.01 eV. The first transition at that point whose mean Kane energy is 1 eV or more lies 1.95 eV higher.", "Direct absorption that is under 1 per μm, but can still matter in a thick piece, begins at the least direct gap of 3.82 eV.", "Some polarisation reaches 1 per μm at 4.25 eV, and at 4.79 eV all of them do, a spread of 0.55 eV. The first polarisation lies at 35° from c and the last at 43° from c, 9° apart.", "Up to 11 eV, the mean ε₂, smoothed, has peaks of 4.3 at 6.4 eV, 5.2 at 7.3 eV, 3.8 at 8.7 eV and 5.1 at 9.9 eV."]}, "run_times": {"this_property": ["HSE06 single point with band energies (21 atoms, 32 k-points, bands at 6 k-points): 37 s on 16 vCPUs (AMD EPYC).", "r²SCAN single point with independent-particle optics, 2 runs (21 atoms, 60 k-points): 24 s (1 k-point for the optics, 74 empty bands) and 8.0 min (105 empty bands) on 4 vCPUs (AMD EPYC).", "Together these used 44 vCPU-minutes."]}}